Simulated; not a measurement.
{"formula": "K2PtNpO6", "space_group": "I4/mmm", "property": "Mössbauer parameters", "of": {"nucleus": "237Np"}, "method": {"name": "r²SCAN", "program": "dft", "known_error": "In our tests its isomer shifts missed 6 measured ones by 6 mm/s on average, of a range of 92."}, "notes": ["The parameters are for atoms at rest. They are calculated with harder PAW data than usual. Velocities are for the γ ray of 59.54 keV. The coupling is eQVzz, for the ground level's tabulated quadrupole moment Q of +3886 mb (Stone, IAEA, INDC(NDS)-0833, 2021).", "The isomer shift is against NpAl₂, from the density at the nucleus by a straight line that is fitted to the measured shifts of 6 sites. So few sites, of which only one is in a metal, make the known error itself unsure. The one of Np(VI) was missed by 16 mm/s when it was left out of the fit. We haven't compared this nucleus's calculated couplings with measured ones.", "Spin–orbit coupling is left out, which can move the gradients at and beside Pt and Np. In our tests it moved some heavy elements' by next to nothing, and Bi's in Bi₂Se₃ by over half.", "The gradients are those of the magnetic state, whose order, uneven filling of the orbitals or slight distortion can give a site a gradient or an asymmetry that the structure's symmetry forbids.", "The remaining notes are on the crystal's structure and ground state.", "A partly filled 5f shell has several states in r²SCAN, and a calculation can end in one that is up to 0.1 eV per atom above the lowest, with another gap and another ranking of the magnetic orders.", "The ground state's moments on neptunium are the spins alone, without the orbital moments that spin–orbit coupling brings. The real moments on neptunium, and their order, may be quite different, or they may vanish.", "r²SCAN puts the filled 5f levels of neptunium too high and the empty ones too low, which can close a gap, and then makes its magnetic order unreliable.", "Without a U, r²SCAN can turn an insulating oxide or halide with moments into a metal.", "The magnetic orders were compared without spin–orbit coupling, which is strong on Pt, and can change which is lowest.", "r²SCAN can give a metal moments that are too large, or that the real one lacks, and can choose the wrong order."], "structure": {"cell": {"a": 5.713, "c": 9.814}, "sites": [["K", "4d", 0, 0.5, 0.25], ["Pt", "2a", 0, 0, 0], ["Np", "2b", 0, 0, 0.5], ["O", "4e", 0, 0, 0.3116], ["O", "8h", 0.2374, 0.2374, 0]], "relaxed_in": "r²SCAN", "starting_structure": "a calculated one from the Alexandria database"}, "values": {"sites": {"Np": {"isomer_shift_mm_per_s": -69, "quadrupole_coupling_mm_per_s": null}}}, "ground_state": {"method": "r²SCAN", "program": "dft", "energy_above_hull_meV_per_atom": 115, "magnetic_order": "ferrimagnetic"}, "notes_on_the_results": {"notes": ["At Np the calculation gives a quadrupole coupling eQVzz of +228.14 mm/s, from Vzz = +117 along c (towards a neighbouring O) and η = 0, with Vzz in 10²¹ V/m².", "No quadrupole coupling is given as a value, since the f shell may be partly filled, and this calculation can't be relied on for which of its orbitals are filled.", "No hyperfine field is given, since at Np it usually comes mostly from the 5f electrons' orbital moment, which needs spin–orbit coupling.", "The remaining notes are on the crystal's structure and ground state.", "Spin–orbit coupling takes the ground state's largest spin moment from 0.48 to 0.32 μB."]}, "run_times": {"this_property": ["r²SCAN single point with electric field gradients, 2 runs (10 atoms, spin-polarised, 800 eV cutoff): 2.5 min (1,152 k-points) and 3.8 min (2,400 k-points) on 16 vCPUs (Intel Xeon)."]}}